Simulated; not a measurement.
{"formula": "Hg3H2As2O8", "space_group": "C2/c", "property": "relaxed structure and formation energy", "method": {"name": "r²SCAN+rVV10", "program": "dft", "known_error": "On molecular and organic crystals with hydrogen in our tests, none with a Hubbard U, it put 14 formation energies 0.1 eV per atom below their measured enthalpies, and made volumes 5% too small, on average. Its competing phases and elements may have used any of our builds. Put on one zero, their energies agreed within 0.13 meV per atom in nine of ten, but about one magnetic run in fifty ended in another state."}, "notes": ["A learned potential took the relaxation's first steps, and DFT finished it. No distortion of lower symmetry was looked for, except any that an order of spins or orbitals brings, so the crystal may be unstable against one.", "The values with spin–orbit coupling rest on a further run, with no atom moved. All the others leave it out.", "The hull is built from a list of measured and predicted phases of these elements, in the same method. Most of those were relaxed by a learned potential and then loosely by DFT, which in a few left the potential's cell as it was.", "A label such as Hg1 counts that element's sites, in the structure's order.", "Our list of phases has no other structure of this formula, so none was compared.", "The gap in r²SCAN+rVV10 is typically 20 to 30% too narrow, by our tests."], "values": {"formation_energy_eV_per_atom": -1.019, "energy_above_hull_meV_per_atom": 4, "cohesive_energy_eV_per_atom": 3.41, "band_gap_eV": 2.69, "gap_is_direct": false, "least_direct_gap_eV": 2.87, "density_g_per_cm3": 7.35, "volume_Å3_per_atom": 13.27, "magnetic_order": "none", "formation_energy_with_spin_orbit_eV_per_atom": -1.014, "band_gap_with_spin_orbit_eV": 2.68, "least_direct_gap_with_spin_orbit_eV": 2.86, "dimensions_of_bonding": 1, "is_polar": false, "nearest_neighbours_Å": {"H–O": 1.03, "As–O": 1.67, "Hg–O": 2.08}, "neighbours": {"Hg1": "6 O (2 at 2.08, 2 at 2.57 and 2 at 2.74 Å, the nearest two 177° apart)", "Hg2": "3 O (1 at 2.16, 1 at 2.60 and 1 at 2.73 Å) and 1 Hg at 2.54 Å [HgO₃, with angles of 74, 84 and 90°; 1 more O at 3.11 Å]", "H": "1 O at 1.03 Å, facing 1 O at 1.50 Å (O–H···O 175°)", "As": "4 O at 1.67 to 1.73 Å [AsO₄ tetrahedron, angles 106 to 113°]", "O1": "1 H at 1.03 Å, 1 As at 1.73 Å and 1 Hg at 2.74 Å (As–O–Hg 145°)", "O2": "1 As at 1.70 Å and 1 Hg at 2.08 Å (As–O–Hg 120°)", "O3": "1 As at 1.68 Å and 2 Hg at 2.16 and 2.57 Å", "O4": "1 H at 1.50 Å (bonded to another atom), 1 As at 1.67 Å and 2 Hg at 2.60 and 2.73 Å"}, "lowest_mixture_of_other_formulas": [{"formula": "Hg9(AsO4)4", "space_group": "R3c", "share_of_atoms": 0.322, "formation_energy_eV_per_atom": -0.922, "structure_is_from": "the Materials Project"}, {"formula": "HgAs2O6", "space_group": "P-31m", "share_of_atoms": 0.3, "formation_energy_eV_per_atom": -1.205, "structure_is_from": "the Materials Project"}, {"formula": "H2O", "space_group": "R-3", "share_of_atoms": 0.2, "formation_energy_eV_per_atom": -1.067, "structure_is_from": "the Materials Project"}, {"formula": "Hg3AsO4", "space_group": "P2_1/c", "share_of_atoms": 0.178, "formation_energy_eV_per_atom": -0.852, "structure_is_from": "the Materials Project"}], "energy_above_that_mixture_meV_per_atom": 4}, "structure": {"cell": {"a": 12.972, "b": 8.022, "c": 9.511, "beta": 126.44}, "sites": [["Hg", "4e", 0, 0.253, 0.25], ["Hg", "8f", 0.0698, 0.3505, 0.9162], ["H", "8f", 0.1476, 0.0389, 0.8282], ["As", "8f", 0.198, 0.0781, 0.6337], ["O", "8f", 0.1046, 0.0154, 0.6983], ["O", "8f", 0.1325, 0.2593, 0.5205], ["O", "8f", 0.1525, 0.3778, 0.1901], ["O", "8f", 0.1991, 0.0733, 0.0137]], "relaxed_in": "r²SCAN+rVV10", "before_relaxation": {"source": "a calculated one from the Materials Project", "space_group": "C2/c", "cell": {"a": 13.501, "b": 8.713, "c": 9.653, "beta": 127.07}, "sites": [["Hg", "4e", 0, 0.2356, 0.25], ["Hg", "8f", 0.0721, 0.3475, 0.9187], ["H", "8f", 0.1482, 0.0429, 0.8275], ["As", "8f", 0.1984, 0.0723, 0.6321], ["O", "8f", 0.1067, 0.0193, 0.6975], ["O", "8f", 0.1344, 0.2442, 0.5181], ["O", "8f", 0.1517, 0.3861, 0.1917], ["O", "8f", 0.1968, 0.0722, 0.0119]]}}, "notes_on_the_results": {"notes": ["Through its 6 O, Hg1 shares corners with 2 Hg (Hg–O–Hg 109°) and 6 As. Through its 3 O, Hg2 shares an edge with 1 Hg, and corners with 1 Hg (Hg–O–Hg 109°) and 3 As. Through its 4 O, As shares corners with 6 Hg.", "The strongest bonds, judged by their lengths, form chains, and the shortest contact between those is H–O at 1.50 Å. Between atoms other than H it is O–O at 2.52 Å.", "The formation energy is relative to solid Hg, H₂ molecules, grey As and O₂ molecules.", "No moments survive from a start with parallel spins.", "The band gap is indirect, from the zone-boundary point k = (1, 0, 0) to the zone-boundary point k = (0.5, 0.5, −0.5). The least direct gap lies at the zone-boundary point k = (0.5, 0.5, −0.5). Here k is in the reciprocal axes of the conventional cell."]}, "run_times": {"relaxation_and_ground_state": ["r²SCAN+rVV10 single point (30 atoms, 3×3×3 k-mesh, spin-polarised): 10 s on 16 vCPUs (AMD EPYC).", "r²SCAN+rVV10 single point (30 atoms, 16 k-points): 11 s on 4 vCPUs (AMD EPYC).", "r²SCAN+rVV10 relaxation, 2 runs (30 atoms): 18 s (100 k-points, 2 steps) and 25 s (3×3×3 k-mesh, 10 steps) on 16 vCPUs (AMD EPYC).", "r²SCAN+rVV10 single point with band energies, 2 runs (30 atoms, 3×3×3 k-mesh): 9 s (bands at 23 k-points) and 14 s (bands at 49 k-points) on 16 vCPUs (AMD EPYC).", "r²SCAN+rVV10+SOC single point with band energies (30 atoms, 16 k-points, bands at 12 k-points): 20 s on 16 vCPUs (AMD EPYC).", "Together these used 26 vCPU-minutes."]}}